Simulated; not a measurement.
{"subject": "Diffusion of one Mo adatom on bare WC(0001), ending in W", "series": ["Adatoms on bare WC(0001), ending in W, in which the adatom changes", "Mo adatoms on bare faces of compounds and semiconductors, in which the substrate changes"], "substrate": "The cell has W₄₈C₃₆ and one adatom, in 10.07 × 10.07 Å at 120°, and is 24.0 Å high. The slab was cut from the bulk crystal, with 7 atomic layers, and W outermost on both sides. The lowest 3 are held at the bulk's places. Its lattice constants are r²SCAN+rVV10's. The clean slab was relaxed in each semilocal method, also from one random shake, which found nothing lower by over 0.02 eV.", "method": {"r²SCAN+rVV10": "Plane-wave PAW in the DFT code, with a cutoff of 450 eV (the middle of a smooth one), 3 × 3 k-points centred on Γ, Gaussian smearing of 0.15 eV extrapolated to zero, and a dipole correction. Sites and saddles were run without spin, unless a test of each found a lower magnetic state. Each site and saddle is converged to 0.03 eV/Å on DFT's own forces, and each saddle's DFT curvature along its path is negative or nearly zero, unless a doubt says otherwise. Forces had an SCF tolerance of 1e-6 eV an atom, which is looser than the default. Each energy had the default, and the program's search for lower electronic states.", "rev-vdW-DF2": "Converged in the same way in the same cell, with a cutoff of 420 eV. Its points began at r²SCAN+rVV10's, and it had no search of its own for other sites or paths.", "RPBE": "Converged in the same way in the same cell, with a cutoff of 420 eV. Its points began at r²SCAN+rVV10's, and it had no search of its own for other sites or paths.", "search": "The learned potential PET-MAD-S v1.6.0 and then PET-OMAD-S v1.0.0, corrected to this case's 16 r²SCAN+rVV10 points, proposed the structures. From 6 unlike places it found 2 sites and traced 2 paths between sites. Exchange with the surface's atoms isn't covered. Every energy here is DFT's, but which sites a saddle joins, and the stability of each point in other directions, rest on that corrected potential.", "left_out": "The energies have no zero-point or thermal part, and no spin–orbit coupling. The cell is neutral, and the surface has no defects but those named."}, "known_errors": ["Against 87 measured barriers on flat faces, mostly of metals, r²SCAN+rVV10's median error is 26% (0.08 eV), more often too high than too low, which misses our mark of 20%. Between cases that share an adatom or a substrate and differ by over 0.1 eV, it has the right order in 169 of 186 pairs, with a mean error of 47% of the mean difference. The measurements have errors too, and those of different laboratories sometimes differ severalfold. Only 9 of them aren't on metals (Ge(001), Si(001), TiO2(110), graphene), and there the median error is 31% (0.09 eV), or 26% in PBEsol.", "Against 26 measured adsorption energies of metal atoms, nearly all on metals, r²SCAN+rVV10's median error is 26% (0.53 eV; always guessing the measured median gives 15%), and it binds too strongly in 21. That misses our mark of 10%.", "A harder search from other starts, begun on another potential, was made for 19 random cases of this sort (4 slower ones, on the less symmetric faces above all, had not ended, and may do worse). It changed 1 of 18 barriers by over 0.03 eV (+0.12 eV), and 3 more had a value in only one of the searches. Rearranged structures are only met by chance, and it met one over 0.1 eV below the usual search's lowest in 4 of those cases. In one its lowest site was 0.1 eV (3%) lower.", "Thicker or wider slabs of this sort weren't tried with an adatom."], "meanings": "An adsorption energy is from the clean slab and the free atom, and is negative where the atom binds. A barrier for hopping is the highest saddle on the lowest route that was found from the adatom's lowest site to a copy of it, less that site's energy. A structure counts as rearranged, and not as a site, if an atom of the slab has left its place, or if the adatom lies over 2 Å below where it would touch the slab from above (by covalent radii).", "energies_eV": {"barrier for hopping, in the easiest direction": {"r²SCAN+rVV10": 0.409, "rev-vdW-DF2": 0.467, "RPBE": 0.431}, "adsorption energy": {"r²SCAN+rVV10": -4.573, "rev-vdW-DF2": -5.403, "RPBE": -4.377}}, "agreement_between_methods": ["The barrier for hopping spans 0.058 eV among these 3 methods, or 13% of their mean size.", "The adsorption energy spans 1.026 eV among these 3 methods, or 21% of their mean size.", "They agree on the sign of each energy that more than one of them gives."], "rates_per_second": {"about": "At 25, 100, 250 and 400 °C, for crossing one copy of that saddle from the site that its barrier counts from, by transition-state theory with no tunnelling or recrossing. Every method takes r²SCAN+rVV10's prefactors, which treat the adatom alone, on a held slab, as a quantum harmonic oscillator. The prefactors haven't been checked against measurements, and an error of 0.1 eV in a barrier changes a rate 49-fold at 25 °C and 5.6-fold at 400 °C.", "hopping, in the easiest direction": {"prefactor": "2.3e12, 2.3e12, 2.3e12, 2.3e12 (from vibrations of 3.2, 3.3 and 7.6 THz at the site, and 4.6 and 7.5 THz across the saddle)", "r²SCAN+rVV10": "2.8e5, 6.9e6, 2.7e8, 2.0e9", "rev-vdW-DF2": "3.0e4, 1.1e6, 7.4e7, 7.4e8", "RPBE": "1.2e5, 3.5e6, 1.6e8, 1.4e9", "fastest_over_slowest": "9.6, 6.1, 3.6, 2.7"}}, "routes_in_r²SCAN+rVV10": {"barrier for hopping, in the easiest direction": "Routes of this height span the whole plane. On the corrected potential one of them has 2 moves, of 1.7 and 1.7 Å, and advances by (2.5, -1.4) Å."}, "sites_and_saddles_in_r²SCAN+rVV10": {"lowest site": {"nearest_neighbours_A": "3 W at 2.52", "height_over_the_clean_slab's_outermost_atom_A": 1.89, "most_displaced_atom_of_the_slab": "W, by 0.03 Å", "adatom's_Bader_charge_e": -0.06, "adatom's_Hirshfeld_moment_muB": 0.0, "change_in_the_work_function_eV": -0.98, "atoms_around_the_adatom_A": "Mo 0.00 0.00 0.00; W -1.69 0.00 -1.87; W 0.85 -1.47 -1.87; W 0.85 1.47 -1.87; C 0.00 0.00 -3.25; W -1.67 2.89 -1.88; W -1.67 -2.89 -1.88; W 3.34 0.00 -1.88"}, "saddle of the hop": {"energy_over_the_lowest_site_eV": 0.409, "nearest_neighbours_A": "2 W at 2.43", "height_over_the_clean_slab's_outermost_atom_A": 1.91, "most_displaced_atom_of_the_slab": "W, by 0.07 Å", "adatom's_Bader_charge_e": -0.12, "adatom's_Hirshfeld_moment_muB": 0.0, "change_in_the_work_function_eV": -1.0, "adatom's_rough_share_of_the_motion_along_the_path": 0.97, "atoms_around_the_adatom_A": "Mo 0.00 0.00 0.00; W -1.25 0.83 -1.91; W 1.34 -0.67 -1.91; W -1.20 -2.07 -1.86; W 1.29 2.23 -1.86; C 0.47 0.81 -3.27; C -2.06 -0.67 -3.27; C 0.45 -2.12 -3.27"}, "other site 1": {"energy_over_the_lowest_site_eV": 0.15, "nearest_neighbours_A": "3 W at 2.53", "height_over_the_clean_slab's_outermost_atom_A": 1.9, "most_displaced_atom_of_the_slab": "C, by 0.04 Å", "adatom's_Bader_charge_e": -0.15, "adatom's_Hirshfeld_moment_muB": 0.0, "change_in_the_work_function_eV": -1.1, "atoms_around_the_adatom_A": "Mo 0.00 0.00 0.00; W -0.85 -1.46 -1.88; W 1.69 0.00 -1.88; W -0.85 1.47 -1.88; C 0.84 -1.46 -3.25; C -1.68 0.00 -3.25; C 0.84 1.46 -3.25; W 1.69 -2.92 -1.88; W -3.38 0.00 -1.88; W 1.69 2.93 -1.88"}}, "clean_surface": {"work_function_eV": {"r²SCAN+rVV10": 5.18, "rev-vdW-DF2": 5.11, "RPBE": 4.81}, "top_layer's_d_band_centre_from_the_Fermi_level_eV": {"r²SCAN+rVV10": {"W": 0.45}}}, "free_atom": {"moment_muB": {"r²SCAN+rVV10": 6.0, "rev-vdW-DF2": 6.0, "RPBE": 6.0}}, "run_times": ["r²SCAN+rVV10 relaxation of a clean slab (84 atoms): 477 s on 16 vCPUs (Intel Xeon).", "search for sites and paths on the learned potential PET-MAD-S v1.6.0 (85 atoms): 120 s on 8 vCPUs (AMD EPYC).", "r²SCAN+rVV10 single points that steer the search in the DFT code, 3 runs (85 atoms): 46 to 293 s each on 16 vCPUs (AMD EPYC).", "search for sites and paths on the learned potential PET-OMAD-S v1.0.0, corrected to the DFT points so far, 2 runs (85 atoms): 127 to 217 s each on 8 vCPUs (AMD EPYC).", "r²SCAN+rVV10 points that settle a minimum, and its search for lower states, in the DFT code, 2 runs (85 atoms): 512 to 555 s each on 16 vCPUs (AMD EPYC).", "r²SCAN+rVV10 points that settle a saddle, and its search for lower states, in the DFT code (85 atoms): 676 s on 16 vCPUs (AMD EPYC).", "r²SCAN+rVV10 single point of a clean slab, with the search for lower states, in the DFT code (84 atoms): 567 s on 16 vCPUs (AMD EPYC).", "r²SCAN+rVV10 states of a free atom in the DFT code (1 atoms): 25 s on 8 vCPUs (AMD EPYC).", "r²SCAN+rVV10 single points for the adatom's vibrations in the DFT code, 2 runs (85 atoms): 260 to 268 s each on 16 vCPUs (AMD EPYC).", "rev-vdW-DF2 relaxation of a clean slab, 2 runs (84 atoms): 36 to 369 s each on 16 vCPUs (AMD EPYC).", "rev-vdW-DF2 single point of a clean slab, with the search for lower states, in the DFT code (84 atoms): 295 s on 16 vCPUs (AMD EPYC).", "rev-vdW-DF2 states of a free atom in the DFT code (1 atoms): 18 s on 8 vCPUs (AMD EPYC).", "rev-vdW-DF2 points that settle a minimum, and its search for lower states, in the DFT code, 2 runs (85 atoms): 254 to 270 s each on 16 vCPUs (AMD EPYC).", "rev-vdW-DF2 points that settle a saddle, and its search for lower states, in the DFT code (85 atoms): 359 s on 16 vCPUs (AMD EPYC).", "RPBE relaxation of a clean slab, 2 runs (84 atoms): 22 to 275 s each on 16 vCPUs (AMD EPYC).", "RPBE single point of a clean slab, with the search for lower states, in the DFT code (84 atoms): 259 s on 16 vCPUs (AMD EPYC).", "RPBE states of a free atom in the DFT code (1 atoms): 9 s on 8 vCPUs (AMD EPYC).", "RPBE points that settle a minimum, and its search for lower states, in the DFT code, 2 runs (85 atoms): 284 to 290 s each on 16 vCPUs (AMD EPYC).", "RPBE points that settle a saddle, and its search for lower states, in the DFT code (85 atoms): 279 s on 16 vCPUs (AMD EPYC)."]}